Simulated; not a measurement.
{"formula": "Zr4FeN2", "space_group": "Cmcm", "property": "electric field gradients and quadrupole couplings", "method": {"name": "r²SCAN", "program": "dft", "known_error": "In our tests on 74 crystals, none a known magnet or with a U, 83 quadrupole couplings lay typically 10% from the measured ones, but small ones can be far off, and in four salts with nearly degenerate d orbitals Fe's Mössbauer splittings were mostly 1.6 to 3 times too large."}, "notes": ["The gradients are for atoms at rest. Vzz is the tensor's principal value of largest size. A coupling is the size of eQVzz/h, for the isotope's tabulated quadrupole moment Q (Stone, IAEA, INDC(NDS)-0833, 2021). A site's number counts its element's sites in the structure's order.", "The gradients are those of the magnetic state, whose order, uneven filling of the orbitals or slight distortion can give a site a gradient or an asymmetry that the structure's symmetry forbids. Where it makes a site's atoms differ, the largest is given. An NQR line leaves out the hyperfine field of that order, which would split it.", "The remaining notes are on the crystal's structure and ground state.", "r²SCAN can give a metal moments that are too large, or that the real one lacks, and can choose the wrong order."], "caution": "Some of these results are doubtful; see the notes after them.", "values": {"sites": {"Zr1": {"Vzz_1e21_V_per_m2": 2.65, "asymmetry": 0.36, "isotope": "91Zr", "quadrupole_coupling_size_MHz": 11.3, "highest_NQR_line_MHz": 3.31}, "Zr2": {"Vzz_1e21_V_per_m2": 4.94, "asymmetry": 0.68, "isotope": "91Zr", "quadrupole_coupling_size_MHz": 21.0, "highest_NQR_line_MHz": 5.87}, "Zr3": {"Vzz_1e21_V_per_m2": 2.79, "asymmetry": 0.75, "isotope": "91Zr", "quadrupole_coupling_size_MHz": 11.9, "highest_NQR_line_MHz": 3.28}, "Fe": {"Vzz_1e21_V_per_m2": -4.52, "asymmetry": 0.51}, "N": {"Vzz_1e21_V_per_m2": 0.4, "asymmetry": 0.79, "Vzz_axis": "along a", "isotope": "14N", "quadrupole_coupling_size_MHz": 0.198, "highest_NQR_line_MHz": 0.188}}}, "structure": {"cell": {"a": 3.3, "b": 11.034, "c": 11.639}, "sites": [["Zr", "4a", 0, 0, 0], ["Zr", "4c", 0, 0.4321, 0.25], ["Zr", "8f", 0, 0.2691, 0.6113], ["Fe", "4c", 0, 0.1088, 0.25], ["N", "8f", 0, 0.3668, 0.0582]], "relaxed_in": "r²SCAN", "starting_structure": "a calculated one from the Alexandria database"}, "ground_state": {"method": "r²SCAN", "program": "dft", "energy_above_hull_meV_per_atom": 46, "magnetic_order": "antiferromagnetic"}, "notes_on_the_results": {"notes": ["By Löwdin's projections, N's p orbital along the axis of Vzz holds 1.40 electrons, and the two across it 1.41 each on average. These counts move charge from anions to cations, so they compare only between sites with like neighbours, and to about 0.03 electron. In our tests an imbalance of under 0.2 electron followed the gradient poorly.", "At Zr1, Zr2, Zr3 and Fe, a coarser mesh of k-points may change the gradient by up to a quarter, or by 0.04 × 10²¹ V/m² where it is small."]}, "run_times": {"this_property": ["r²SCAN single point with electric field gradients, 2 runs (28 atoms, spin-polarised): 81 s (126 k-points) and 2.0 min (264 k-points) on 16 vCPUs (AMD EPYC).", "r²SCAN single point (28 atoms, 240 k-points, spin-polarised): 2.9 min on 16 vCPUs (AMD EPYC).", "Together these used 1.7 vCPU-hours."]}}